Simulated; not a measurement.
{"material": "amorphous Fe₆₇B₃₃", "nominal_atomic_percent": {"B": 33.0, "Fe": 67.0}, "how_its_cells_were_made": "The learned potential PET-OMat-S 1.0 cooled 4 melts of about 100 atoms (starting temperature 2300 to 2600 K) at 63 to 72 K/ps, with its pressure corrected to DFT's, to 45% of their starting temperature, and then to 300 K in a few ps. VASP, in r²SCAN at one k-point, with collinear spin from a ferromagnetic start, then relaxed each glass's atoms and volume at 0 K. So fast a quench leaves more disorder than a real glass has, and the composition may really crystallise or unmix.", "cell": "Number 4 of 4. One cell's values scatter about the glass's.", "atoms_in_the_cell": {"B": 34, "Fe": 69}, "structure": {"method": "A learned potential's quench, relaxed in r²SCAN by VASP.", "cubic_cell_side_angstrom": 9.981, "positions_angstrom": {"B": [[5.44, 3.1, 7.18], [0.21, 4.76, 9.28], [9.37, 1.5, 6.92], [2.53, 4.12, 8.31], [4.5, 9.91, 5.19], [6.26, 0.36, 2.13], [9.47, 7.16, 2.68], [9.5, 1.88, 0.61], [1.23, 5.86, 5.46], [9.72, 8.26, 1.4], [2.81, 7.85, 8.47], [6.66, 8.35, 8.45], [6.65, 7.76, 3.54], [3.88, 2.85, 4.46], [3.34, 2.17, 1.32], [7.3, 0.56, 5.45], [8.91, 5.0, 7.89], [6.49, 5.19, 1.34], [7.49, 5.12, 4.13], [3.77, 7.43, 2.71], [6.17, 2.01, 1.61], [9.67, 0.02, 0.95], [6.45, 8.84, 0.27], [8.33, 2.0, 5.31], [1.32, 0.25, 4.39], [4.01, 6.81, 9.14], [9.94, 8.7, 8.03], [6.22, 4.6, 9.74], [9.43, 8.03, 6.48], [0.32, 4.32, 5.11], [1.88, 5.34, 1.56], [0.85, 3.41, 3.48], [3.08, 0.46, 1.82], [8.16, 6.82, 3.75]], "Fe": [[7.73, 6.97, 7.54], [7.46, 7.25, 1.55], [5.34, 8.51, 2.03], [4.84, 0.69, 0.49], [5.46, 6.05, 2.94], [3.4, 8.66, 6.44], [7.19, 1.89, 7.15], [2.08, 6.05, 9.36], [7.35, 1.64, 3.45], [0.61, 2.17, 5.22], [8.8, 3.52, 3.87], [7.77, 3.25, 1.22], [3.28, 4.07, 2.75], [3.63, 2.39, 9.05], [1.13, 9.59, 2.41], [1.77, 7.3, 2.16], [1.39, 2.24, 7.79], [6.01, 6.71, 9.68], [0.83, 9.93, 6.47], [3.07, 5.84, 6.88], [8.3, 9.61, 7.19], [9.23, 0.21, 4.69], [8.13, 5.36, 9.78], [7.74, 0.88, 0.8], [2.45, 9.96, 8.34], [6.95, 3.72, 5.47], [1.58, 1.19, 0.44], [8.46, 8.47, 9.65], [8.94, 3.01, 8.92], [0.96, 4.69, 7.19], [6.83, 4.64, 7.7], [5.47, 1.84, 5.33], [3.41, 3.16, 6.69], [3.24, 8.57, 0.76], [3.16, 9.26, 3.62], [6.68, 0.34, 8.8], [6.05, 3.71, 3.18], [1.4, 7.49, 6.9], [4.68, 8.8, 8.81], [0.65, 5.51, 3.39], [7.84, 8.31, 5.17], [9.78, 1.62, 2.64], [3.87, 5.99, 1.12], [0.22, 3.8, 1.36], [4.63, 0.97, 7.46], [0.55, 7.94, 4.52], [2.21, 1.87, 3.19], [2.85, 6.49, 4.32], [6.2, 2.61, 9.22], [8.31, 5.26, 2.37], [0.07, 6.25, 0.87], [1.04, 8.55, 9.79], [2.91, 1.15, 5.46], [4.5, 4.73, 8.62], [4.76, 4.74, 5.38], [9.88, 6.68, 8.44], [2.39, 3.8, 0.37], [4.61, 1.49, 2.96], [9.04, 3.5, 6.54], [6.13, 9.68, 4.03], [6.0, 9.21, 6.55], [4.82, 7.75, 4.66], [9.7, 0.66, 8.85], [5.23, 6.89, 7.27], [4.94, 3.57, 1.07], [2.29, 4.07, 4.91], [9.04, 5.93, 5.81], [6.57, 6.31, 5.37], [8.25, 9.2, 2.62]]}}, "density": {"method": "The volume that VASP's r²SCAN gave after the learned potential's quench.", "known_error": "Against 31 measured amorphous metals it was 3% high on average, and its root-mean-square error in a change was 9%.", "g_per_cm3": 7.05}}